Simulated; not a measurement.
{"formula": "Tl3VSe4", "space_group": "I-43m", "property": "point defect", "of": {"defect": "Se on Tl's site"}, "method": {"name": "r²SCAN+rVV10 supercell at one k-point, searched from several starting structures in PBEsol, corrected for its size, and set against HSE06's band edges", "program": "VASP 6.6.1, with our DFT code for the band edges and the permittivity, and pydefect 0.10.1 for the correction"}, "notes": ["Charges from +3 to −3 were calculated, in a supercell of 48 atoms whose images lie 10.9 Å apart. There, at one mean-value k-point, away from Γ, VASP relaxed 24 defect structures with PBEsol, and then, with r²SCAN+rVV10, the best at each charge that the defect held. A relaxation stops, often at its first step in the second functional, once it is predicted to gain under 4 meV more in the first or 8 meV in the second, and that gain is counted. One that runs out of steps may have up to 50 meV left. The size correction (after Kumagai and Oba) uses a static permittivity of 21.", "Only the nearest neighbours are listed, so longer bonds may be left out.", "The remaining notes are on the crystal's structure and ground state.", "The gap in r²SCAN+rVV10 is typically 20 to 30% too narrow, by our tests."], "caution": "Some of these results are doubtful; see the notes after them.", "values": {"stable_charges": null, "transition_levels": null, "formation_energy_with_fermi_level_at_valence_band_top_eV": null, "formation_energy_with_fermi_level_in_mid_gap_eV": null}, "structure": {"cell": {"a": 7.729}, "sites": [["Tl", "6b", 0, 0.5, 0.5], ["V", "2a", 0, 0, 0], ["Se", "8c", 0.1703, 0.1703, 0.1703]], "relaxed_in": "r²SCAN+rVV10", "starting_structure": "a calculated one from the Materials Project"}, "ground_state": {"method": "r²SCAN+rVV10", "program": "our DFT code", "energy_above_hull_meV_per_atom": 0, "magnetic_order": "none"}, "notes_on_the_results": {"notes": ["The band edges are HSE06's, by our DFT code, 2.3 eV apart. Aligned by the mean electrostatic potential, HSE06's valence-band top lies 0.17 eV below r²SCAN+rVV10's, and its conduction-band bottom 0.37 eV above r²SCAN+rVV10's, whose gap is 1.76 eV with the supercell's settings. These values leave out spin–orbit coupling, which narrows the ground state's gap by 0.02 eV. Unless it is said below, a deep level stays put while those edges move, so its depth changes by that edge's shift.", "The defect's levels aren't settled, since at a charge of −3 the whole cell rearranged. Started from the same rearrangement, the perfect supercell gains nothing that matters in PBEsol, so the rearrangement is the defect's own, and reaches too far for this cell.", "The study goes on without counting those runs of the defect, so none of the numbers below is settled. That leaves no calculated state at a charge of −3, though one there may be stable. It may lie far lower, so any formation energy below may be far too high, and any charge beyond those that were calculated is a guess. As the Fermi level rises through the gap, the defect's charge goes from +3 to +1, then 0, then −1. (+3/+1) lies 0.02 eV above the valence-band top and 2.29 eV below the conduction-band bottom. It takes more than one electron at once, but there the charge +2 lies 0.09 eV higher, so near that a negative U isn't shown. (+1/0) lies 0.72 eV above the valence-band top and 1.58 eV below the conduction-band bottom. (0/−1) lies 0.77 eV above the valence-band top and 1.53 eV below the conduction-band bottom: its hole traps itself on and around one Se (one with 1 Tl and 1 V neighbours), though it is at the point of spreading. That comes from the closed shell's own orbital, counted from the band edge, which avoids the self-interaction that spreads such a carrier. This level moves with that edge, so HSE06's shift is no part of its depth. In our tests a carrier that spreads this far over its neighbours came out 0.2 to 0.3 eV too deep in a cell of the usual size.", "At a charge of +3, it has 3 Se at 2.44 to 2.49 Å, where Tl had 8 Se at 3.16 to 3.84 Å (of which 5 Se are now 3.43 to 4.91 Å away), and lies 1.7 Å off the site. At a charge of +1, it has 3 Se at 2.39 to 3.16 Å and 1 V at 2.58 Å, where Tl had 8 Se at 3.16 to 3.84 Å (of which 5 Se are now 4.12 to 4.73 Å away), and lies 1.7 Å off the site. At a charge of −1, it has 5 Se at 2.35 to 3.92 Å and 1 V at 2.48 Å, where Tl had 8 Se at 3.16 to 3.84 Å (of which 3 Se are now 4.42 to 5.46 Å away), and lies 1.7 Å off the site, and one Se atom has moved 0.9 Å away from the defect's site. At a charge of 0 the defect has the trapped hole. 30% of its orbital is on one Se, with 28% in all on two more Se nearby. The first Se's bond to V, of 2.48 Å, lengthens by 0.05 Å, and its bond to Tl, of 3.24 Å, lengthens by 0.10 Å. The Se moves 0.19 Å relative to those neighbours.", "Formation energy, not settled: 0.72 eV with the Fermi level in mid-gap (0.36 eV at the valence-band top and −0.43 eV at the conduction-band bottom), under the conditions of growth that favour the defect most, with chemical potentials, counted from the elements at 0 K, of 0.00 eV for Se and −0.83 eV for Tl, in equilibrium with elemental Se and solid V₅Se₈ from the Materials Project. Under the conditions that favour it least, it costs 1.07 eV more. Where the energy is below zero, the defect would form until it had moved the Fermi level.", "At a charge of 0 the defect can capture an electron from the conduction-band bottom, which frees 1.53 eV. Its luminescence isn't settled, since its levels aren't, so these numbers are only for information. The atoms then move, by 6.3 amu^½ Å in mass-weighted distance, and give 0.23 eV to phonons, so the emission peaks at 1.30 eV. Of that relaxation, 0.10 eV is the correction for the cell's size, mostly for the ions' polarisation beyond it. The motion and its forces are only those within the cell. By the forces that set off that motion, the phonons' mean energy is 22 meV, and so the Huang–Rhys factor is 11. That makes the band 0.17 eV wide at half its height in the cold, and 0.27 eV at 300 K. The two states' parabolas cross 1.8 eV up, which is the classical barrier to capture without light. Any error in HSE06's gap passes into these energies.", "At a charge of +3, +1, −1 and −3 at least one starting structure didn't settle, or rearranged the whole cell, and is left out. That near the valence-band top, and at so high a charge, (+3/+1) may not lie in the gap at all, given the error of the correction for the cell's size.", "These further numbers aren't settled. A state at a charge of −3 isn't counted, since the whole cell rearranged. If it is counted, then by r²SCAN+rVV10's own states, at +3, +2, +1, 0, −1 and −3, without the trapped one, (−1/−3) lies 0.34 eV below the conduction-band bottom."], "on_the_method": {"known_error": "This sort of defect wasn't checked systematically, but donors' levels deeper than 0.1 eV were 0.4 eV from measured ones on average, and anion vacancies' 0.6 eV; formation energies were 0.5 eV off for Schottky and Frenkel pairs, nearly all in halides, and a like calculation of neutral oxygen vacancies was 0.8 eV off."}}, "run_times": {"this_property": ["Our DFT code, r²SCAN single point, 2 runs (8 atoms): 6 s (4×4×4 k-mesh) and 10 s (6×6×6 k-mesh) on 4 vCPUs (AMD EPYC).", "Our DFT code, r²SCAN single point with band energies, 2 runs (8 atoms, 4×4×4 k-mesh): 10 s (bands at 19 k-points) and 11 s (bands at 7 k-points) on 4 vCPUs (AMD EPYC).", "Our DFT code, HSE06 single point (8 atoms, 4×4×4 k-mesh): 25 s on 16 vCPUs (Intel Xeon).", "Our DFT code, r²SCAN single point with band energies (8 atoms, 5×5×5 k-mesh, bands at 4 k-points): 14 s on 4 vCPUs (Intel Xeon).", "Our DFT code, r²SCAN DFPT Γ-point phonons, permittivity and Born charges with their ground state (8 atoms, 4×4×4 k-mesh, further k-points of its own for the field's response): 1.7 min on 4 vCPUs (Intel Xeon).", "pydefect, finite-size charge corrections, 29 runs: 1 to 2 s each on 4 vCPUs (AMD EPYC), summing to 46 s.", "Its runs, timed or not, include those on the perfect crystal, and any on an element, but not those behind its hull of competing phases."]}}